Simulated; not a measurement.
{"formula": "Cu2ZnSiTe4", "space_group": "I-42m", "property": "point defect", "of": {"defect": "Te vacancy"}, "method": {"name": "HSE06 supercell at one k-point, with the atoms relaxed from where r²SCAN+rVV10 left them after a search in PBEsol, and corrected for its size, with r²SCAN+rVV10's changes of energy in a larger supercell of 128 atoms", "program": "VASP 6.6.1, with our DFT code for the band gap and the permittivities, and pydefect 0.10.1 for the correction", "known_error": "Seven anion vacancies' levels were 0.5 eV from measured ones on average; those tests had no larger supercell and no relaxation in the hybrid."}, "notes": ["Charges from +2 to −4 were calculated, in a supercell of 48 atoms whose images lie 11.1 Å apart. There, at one mean-value k-point, away from Γ, VASP relaxed 18 defect structures with PBEsol, and then, with r²SCAN+rVV10, the best at each charge that the defect held. A relaxation stops, often at its first step in the second functional, once it is predicted to gain under 4 meV more in the first or 8 meV in the second, and that gain is counted. One that runs out of steps may have up to 50 meV left. The size correction (after Kumagai and Oba) uses a static permittivity of 12.6 to 12.7 by axis.", "Only the nearest neighbours are listed, so longer bonds may be left out.", "The remaining notes are on the crystal's structure and ground state.", "r²SCAN+rVV10 puts Cu's and Ag's filled d levels too high, so such a compound's gap is typically 0.6 to 1.1 eV too narrow, and can close.", "With spin–orbit coupling a gap in r²SCAN+rVV10 is usually too narrow, so it needn't be nearer the real one than the gap without."], "caution": "Some of these results are doubtful; see the notes after them.", "values": {"host_band_gap_eV": 1.14, "stable_charges": [0, -1, -2], "transition_levels": [{"charges": "0/-1", "above_valence_band_eV": 0.92, "below_conduction_band_eV": 0.22}, {"charges": "-1/-2", "above_valence_band_eV": 1.0, "below_conduction_band_eV": 0.14}], "capture_of_a_carrier": {"charge_before": -1, "captures": "hole", "zero_phonon_line_eV": 0.92, "relaxation_energy_eV": 0.58, "mean_phonon_energy_meV": null, "huang_rhys_factor": null, "classical_barrier_to_nonradiative_capture_eV": null, "emission_peak_if_radiative_eV": null, "emission_width_at_300_K_eV": null}}, "structure": {"cell": {"a": 5.947, "c": 11.842}, "sites": [["Cu", "4d", 0, 0.5, 0.25], ["Zn", "2a", 0, 0, 0], ["Si", "2b", 0, 0, 0.5], ["Te", "8i", 0.2422, 0.2422, 0.3703]], "relaxed_in": "r²SCAN+rVV10", "starting_structure": "a calculated one from the Materials Project"}, "ground_state": {"method": "r²SCAN+rVV10", "program": "our DFT code", "energy_above_hull_meV_per_atom": 11, "magnetic_order": "none"}, "notes_on_the_results": {"notes": ["VASP then relaxed the perfect cell and five of the defect's structures in HSE06, on the same lattice but without dispersion forces. The perfect cell's atoms moved by up to 0.03 Å, which gained 0.10 eV, and the defect's structures were given the same moves beforehand. The valence-band top is the perfect cell's highest level, moved by r²SCAN's step from its k-point to the true top. The gap of 1.14 eV is HSE06's by our DFT code on r²SCAN's structure, plus the 0.11 eV by which relaxing widened it at the cell's k-point. These values leave out spin–orbit coupling, which narrows the ground state's gap by 0.17 eV.", "With r²SCAN+rVV10, VASP also relaxed the states that are stable or nearly so in a larger supercell, of 128 atoms whose images lie 16.8 Å apart, and corrected them likewise. That changed their energies by +0.03 eV at 0, +0.12 eV at −1, +0.32 eV at −2 and +0.23 eV at −3. HSE06 wasn't run in that cell, and its energies at those charges are given the same changes. A still larger cell might move a level by up to as much again, either way.", "As the Fermi level rises through the gap, the defect's charge goes from 0 to −1, then −2. (0/−1) lies 0.92 eV above the valence-band top and 0.22 eV below the conduction-band bottom. (−1/−2) lies 1.00 eV above the valence-band top and 0.14 eV below the conduction-band bottom. No positive state was found to be stable in the gap.", "Counting from the valence-band top, the study from r²SCAN+rVV10's energies, in HSE06's gap of 1.03 eV on r²SCAN's structure, has (0/−1) at 0.61 eV; (−1/−2) at 0.96 eV. Not all of that study's levels are settled.", "At a charge of 0, its nearest Si (at first 2.53 Å away) moves about 0.45 Å inwards, its 2 nearest Cu (at first 2.55 Å away) move about 0.45 Å outwards, and its nearest Zn (at first 2.66 Å away) moves about 0.55 Å outwards. At a charge of −1, with one unpaired electron and 60% of the atoms' spin on one Zn, two Cu, one Si and one Te, one Cu atom nearby moves 1.9 Å towards the site, and then has 1 Cu at 2.41 Å, 1 Si at 2.48 Å, 1 Zn at 2.57 Å and 1 Te at 2.71 Å, while one other Cu atom moves 1.9 Å towards the site. At a charge of −2, one Cu atom nearby moves 1.8 Å towards the site, and then has 1 Cu at 2.37 Å, 1 Si at 2.46 Å, 1 Zn at 2.48 Å and 1 Te at 2.71 Å, while one other Cu atom moves 1.8 Å towards the site.", "The defect's own relaxation in HSE06 gained 0.01 eV at 0, 0.06 eV at −1, 0.04 eV at −2, 0.03 eV at −3 and 0.05 eV at −4.", "At a charge of −1 the defect can capture a hole from the valence-band top, which frees 0.92 eV. The atoms then rearrange, by 27.7 amu^½ Å in mass-weighted distance, and give 0.58 eV to phonons, so the emission peaks at 0.34 eV. An atom moves by 1.5 Å or more, so that distance is too long if a like site lies nearer. By the forces that set off that motion, the phonons' mean energy is 10 meV, and so the Huang–Rhys factor is 58. That makes the band 0.18 eV wide at half its height in the cold, and 0.41 eV at 300 K. The two states' parabolas cross 0.05 eV up, which is the classical barrier to capture without light. Any error in HSE06's gap passes into these energies. One pair of parabolas doesn't describe so long a move, so the phonons' energy, the Huang–Rhys factor and the barrier can't be trusted. By these energies so much of what the capture frees goes to phonons that it would hardly give light, so its peak and width are only for information. In our one test, HSE06 put the emission of C in GaN 0.6 eV too low.", "That near the conduction-band bottom, and at so high a charge, (−1/−2) may not lie in the gap at all, given the error of the correction for the cell's size.", "The charge −1 is stable by only 0.04 eV, which is within this method's error, so it may not be stable at all."]}, "run_times": {"this_property": ["Our DFT code, r²SCAN single point, 2 runs (8 atoms): 11 s (200 k-points) and 14 s (75 k-points) on 4 vCPUs (Intel Xeon).", "Our DFT code, r²SCAN single point with band energies, 3 runs (8 atoms): from 9 s (5×5×5 k-mesh, bands at 4 k-points) to 24 s (147 k-points, bands at 70 k-points) on 4 vCPUs (Intel Xeon 6975P-C), summing to 44 s.", "Our DFT code, HSE06 single point with band energies (8 atoms, 75 k-points, bands at 3 k-points): 61 s on 16 vCPUs (AMD EPYC).", "Our DFT code, r²SCAN DFPT Γ-point phonons, permittivity and Born charges with their ground state (8 atoms, 200 k-points, further k-points of its own for the field's response): 5.5 min on 4 vCPUs (Intel Xeon Platinum 8488C).", "pydefect, finite-size charge corrections, 27 runs: 2 to 3 s each on 4 vCPUs, summing to 59 s.", "Its runs, timed or not, include those on the perfect crystal, and the semilocal search for the defect's structures."]}}